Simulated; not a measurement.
{"formula": "SrNi6Al12", "space_group": "R-3m", "property": "orbital make-up of the electronic states", "method": {"name": "r²SCAN, with Löwdin's projections of the states", "program": "our DFT code", "known_error": "In our tests on 61 crystals, our DFT code and VASP agreed within 0.05 eV on a centre and 1 point on a share nine times in ten, but another choice of orbitals often changes a share by 10 to 60% of itself, and typically moves a centre by 0.1 eV, or by 0.3 for an early metal's d and 0.7 for a metal's p."}, "notes": ["Our DFT code projects the states on free atoms' orbitals, made orthogonal by Löwdin's method, and our own script averages over energy, so counts and shares are approximate.", "A shell's centre is the mean energy of the middle 80% of its filled states, over all its element's atoms, and its marks are the means around their 10% and 90% points. Its count includes its share of the bonds, so a formally empty shell has one too.", "Energies are from the Fermi level, and states are counted down to −12 eV, or −17 for Al 3p. A shell may have gaps between its marks, so its centre is a mean and needn't be a level. Weight in a distant band can pull a mark far out, and the centre too.", "Densities of states are of both spins, and are converged to about 5%, except beside narrow peaks and in dips. Those at the Fermi level are averaged over about 0.1 eV, so beside a steep edge they take in its tail.", "The rest of the states lies in shells that aren't named, such as most elements' outer s, or in no orbital, as between the atoms. Most metals' empty p shells aren't projected on, so their neighbours' counts and shares take in part of that weight.", "The empty d shell of Sr is projected on for the shares, and not for the counts.", "The d shell of Sr is wide enough to take in part of the neighbours' states, so its weight at the Fermi level can be too high."], "values": {"filled_shells": {"Ni 3d": {"electrons_per_atom": 8.9, "centre_eV": -2.76, "lower_mark_eV": -4.0, "upper_mark_eV": -1.7}, "Al 3p": {"electrons_per_atom": 2.3, "centre_eV": -4.05, "lower_mark_eV": -8.1, "upper_mark_eV": -1.1}}, "states_at_the_fermi_level_per_eV_per_atom": 0.29, "mean_states_per_eV_per_atom_in_ranges_from_the_fermi_level": {"−1.5 to 0 eV": 0.3, "−0.3 to 0 eV": 0.17, "0 to 0.3 eV": 0.36, "0 to 1.5 eV": 0.33}, "shares_at_the_fermi_level_percent": {"Al 3p": 43, "Ni 3d": 32, "Sr 4d": 4, "the rest": 21}, "states_at_the_fermi_level_per_eV_per_atom_of_its_element": {"Sr 4d": 0.23, "Ni 3d": 0.29, "Al 3p": 0.2}}, "structure": {"cell": {"a": 10.957, "c": 8.365}, "sites": [["Sr", "3a", 0, 0, 0], ["Ni", "18h", 0.1407, 0.8593, 0.5914], ["Al", "18g", 0.3786, 0, 0.5], ["Al", "18h", 0.0889, 0.9111, 0.3358]], "relaxed_in": "r²SCAN", "starting_structure": "a calculated one from the Alexandria database"}, "ground_state": {"method": "r²SCAN", "program": "our DFT code", "energy_above_hull_meV_per_atom": 100, "magnetic_order": "none"}, "notes_on_the_results": {"notes": ["Within 1.5 eV of the Fermi level the density of states, per eV and atom and averaged over about 0.1 eV, is highest (0.59) at the lower end of that range. Within 1.5 eV of the Fermi level it is lowest (0.15) at −0.20 eV."]}, "run_times": {"this_property": ["Our DFT code, r²SCAN single point with density of states, 2 runs (19 atoms, 6×6×6 k-mesh, 11×11×11 k-mesh for the density of states): 1.8 min each on 16 vCPUs (Intel Xeon).", "Of these, the runs added for the analysis of the shells (methods run: r²SCAN) used 29 vCPU-minutes.", "Of these, the runs added for the analysis of the Fermi level (methods run: r²SCAN) used 29 vCPU-minutes.", "A calculation may also rest on runs that weren't added for it."]}}